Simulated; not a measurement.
{"formula": "La5Te7", "space_group": "C2/m", "property": "Bader charges", "method": {"name": "r²SCAN+rVV10, with Bader's analysis of the density", "program": "our DFT code", "known_error": "In our tests on over 100 crystals, our DFT code's and VASP's mean charges of an element differed by 0.01 e in the median, and by about 0.3 e at most, in perchlorates, where our DFT code's match a calculation with all the electrons."}, "notes": ["Sites are numbered by element in the order of the structure's list, and are given only where an element's atoms differ by 0.05 e or more.", "A Bader charge is not an oxidation state: in a salt it's usually smaller, and in an alloy it also counts how the atoms share the space.", "Our own script averages the atoms' charges, and gives any maximum of the density on a bond between two like atoms of a non-metal or metalloid to those atoms.", "Electrons between the atoms, as in an electride, count as an atom's unless the density has a maximum there.", "The values leave out spin–orbit coupling."], "values": {"mean_charges_e": {"La": 1.7, "Te": -1.21}, "charges_of_unlike_sites_e": {"La1": 1.68, "La2": 1.68, "La3": 1.73, "Te1": -1.24, "Te2": -1.17, "Te3": -1.25, "Te4": -1.21}, "mean_basin_volumes_Å3": {"La": 24.1, "Te": 45.4}}, "structure": {"cell": {"a": 15.017, "b": 4.448, "c": 13.577, "beta": 104.89}, "sites": [["La", "2a", 0, 0, 0], ["La", "4i", 0.1149, 0, 0.4235], ["La", "4i", 0.3008, 0, 0.1893], ["Te", "2d", 0, 0.5, 0.5], ["Te", "4i", 0.0393, 0, 0.7835], ["Te", "4i", 0.2599, 0, 0.6516], ["Te", "4i", 0.3394, 0, 0.9505]], "relaxed_in": "r²SCAN+rVV10", "starting_structure": "a calculated one from the Alexandria database"}, "ground_state": {"method": "r²SCAN+rVV10", "program": "our DFT code", "energy_above_hull_meV_per_atom": 42, "magnetic_order": "none"}, "run_times": {"this_property": ["Our DFT code, r²SCAN+rVV10 single point with Bader charges (12 atoms, 225 k-points): 28 s on 16 vCPUs (AMD EPYC)."]}}